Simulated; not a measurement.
{"property": "adsorption energy", "adsorbate": "OH", "adsorbate_name": "hydroxyl radical", "adsorbate_formula": "HO", "surface": "bare monoclinic HfO₂(-111)", "series": ["Adsorption of OHx on bare monoclinic HfO₂(-111), changing the number of H", "Adsorption of the radicals CH3, NH2, OH and F on bare monoclinic HfO₂(-111), changing the element", "Adsorption of OH on bare oxides, changing the oxide", "Adsorption of OH on bare HfO₂, changing its form and face", "Adsorption of OH on monoclinic HfO₂(-111), changing how the surface is ended"], "definition": "The energy of the slab with one adsorbate, less those of the relaxed clean slab and the free adsorbate, so that a negative one means binding. It has no zero-point, thermal or spin–orbit term.", "method": "Plane-wave PAW DFT in our DFT code, with a dipole correction and Gaussian smearing of 0.01 eV, extrapolated to none. r²SCAN+rVV10 relaxed the slabs at a cutoff of 570 eV with the Γ point. rev-vdW-DF2, RPBE-D3, HSE06-D3 and ωB97M-V are self-consistent single points on those structures, at 510 eV (570 for ωB97M-V). D3 is the dftd3 library's, with zero damping for RPBE and Becke–Johnson damping for HSE06. VASP 6.6.1 repeated the main single points at 600 eV, from two starts of the spins and with a free moment. The free adsorbate is in a box, at Γ. Our DFT code's cutoffs are the middle of a smooth edge, and its single points have its search for lower electronic states. Its runs with the adsorbate are spin-polarised, with the total moment held.", "slab": "The slab was cut from the bulk crystal, with 3 trilayers, of which the lowest is held. Its back is bare and relaxed. Its cell has 72 O and 36 Hf, and one adsorbate on one side, which is 0.76 per nm².", "search": "The learned potential PET-MAD with D3 proposed poses from 80 starts and 24 further moves. DFT took a few steps in 10 trials, and went on to relax 4. The search was for the whole molecule, and didn't look for its reactions, whose products may lie much lower. Starts were put in contact, so a barrier may lie between the gas and a structure here.", "known_errors": "Against 25 measured energies of small molecules on bare MgO, TiO₂ and ZnO, r²SCAN+rVV10 passed our check. It missed them by 0.12 eV on average (20% of their mean), always binding too strongly, and changes between like cases by 0.08 eV (23%). The other methods' errors in the energies were 9% in rev-vdW-DF2, 17% in RPBE-D3, 24% in HSE06-D3 and 19% in ωB97M-V. None of those adsorbates was a radical or a reactive fragment, so this case counts as unchecked. In 76 adsorptions of molecules on silicon and, less often, its oxide and nitride, mostly weak ones, the mean differences from our values corrected to CCSD(T) were 8% (0.05 eV) for r²SCAN+rVV10, 10% for rev-vdW-DF2, 12% for ωB97M-V, 15% for RPBE-D3 and 17% for HSE06-D3. In 70 random cases, two searches that were at least as thorough as this one differed by over 0.05 eV in five (by up to 1.2 eV, or about 50%), and in a sixth only one of them found a minimum with the molecule whole. So a lower structure is missed in a few per cent or more. In 25 cases, 1.3 to 2 times the area moved the energy by 0.02 eV on average (1%), and 0.19 at most. In 27 cases on nine crystalline faces, a slab half as thick again moved it by 0.01 eV on average (1%) and 0.08 at most, but on rutile TiO₂(110) the thickness moved it by up to 0.3 eV (12%).", "adsorption_energy_eV": {"r²SCAN+rVV10": -2.02, "rev-vdW-DF2": -1.98, "RPBE-D3": -1.67, "HSE06-D3": -1.78, "ωB97M-V": -1.93, "r²SCAN+rVV10 in VASP": -2.06}, "agreement": "The 5 functionals agree on the sign. They span 0.35 eV, or 17% of r²SCAN+rVV10's value.", "in_r²SCAN+rVV10": {"geometry": {"about": "A bond here is a distance within 0.4 Å of the sum of two covalent radii, or 0.3 Å with H.", "binding": "Its O is bonded to 2 Hf of the surface.", "bonds_to_the_surface": {"adsorbate O to surface Hf (which had bonds to 6 O)": {"ang": [2.15, 2.36], "bond_index_ICOBI": [0.57, 0.36]}}, "height_of_its_lowest_O_over_the_outermost_O_ang": 0.35, "its_most_changed_bonds_free_and_adsorbed_ang": {"O–H": [[0.973, 0.964]]}, "largest_move_in_the_slab_but_for_H_ang": {"O": 0.39}, "shortest_distance_to_its_periodic_images_ang": 11.26}, "parts_of_the_energy_eV": {"straining_the_slab": 2.54, "straining_the_adsorbate": 0.0, "joining_the_two_in_those_shapes": -4.56}, "rVV10's_term_within_the_whole_eV": -0.16, "bader_charges_e": {"net_on_the_adsorbate's_atoms": -0.7, "at_its_closest_bonds_before_and_after": {"adsorbate O": [-0.56, -1.27], "surface Hf (which had bonds to 6 O)": [2.69, 2.73]}}, "dipole_of_the_free_adsorbate_debye": 1.64, "shift_of_the_vacuum_level_on_adsorption_eV": -0.09, "moments_muB": {"free_adsorbate": 1.0, "clean_slab": 0.0, "slab_with_the_adsorbate": 1.0, "of_which_on_the_adsorbate_by_hirshfeld": 0.0, "largest_on_an_atom_of_the_slab": {"O": 0.79}}, "vibrations": {"about": "Harmonic and unscaled. The slab is fixed. Modes against the surface are rough, and those under 100 cm⁻¹ aren't listed.", "free_per_cm": [3716], "adsorbed_per_cm": [3775, 785, 679, 464, 288, 243], "change_of_zero_point_energy_on_adsorption_eV": 0.16}, "other_relaxed_structures": [{"binding": "Its O is bonded to 3 Hf of the surface.", "closest_bonds": ["adsorbate O to surface Hf (which had bonds to 6 O), 2.14 Å", "adsorbate O to surface Hf (which had bonds to 7 O), 2.50 Å"], "energy_from_the_same_zero_eV": -1.95}], "structure": {"about": "In Å, from the slab's nearest atom, with z along the outward normal.", "cell_ang": [[11.87, 0.0, 0.0], [-4.945, 11.033, 0.0], [0.0, 0.0, 26.0]], "adsorbate": ["O 0.85 1.06 1.66", "H 0.41 1.79 2.13"], "nearest_atoms_of_the_slab": ["Hf 0.00 0.00 0.00", "Hf 2.82 1.42 0.43", "O 2.07 -0.59 0.49", "O 1.88 3.37 0.78", "O 1.20 1.52 -0.92", "O -1.23 1.77 -0.12", "Hf 0.01 3.41 -0.20", "O -1.07 4.15 1.27", "O -1.94 -0.54 0.44", "O 4.53 0.56 1.37", "O 0.35 -2.05 -0.60"]}}, "orbital_levels_from_the_vacuum_eV": {"about": "A thin slab's edges differ from a thick crystal's, and may be those of either face. An empty level within 1.2 eV of the vacuum is left out.", "r²SCAN+rVV10": {"clean_slab_over_the_whole_zone": {"highest_filled": -6.84, "lowest_empty": -2.36}, "free_adsorbate": {"highest_filled": -7.69, "lowest_empty": -5.34}, "clean_slab_on_the_mesh": {"highest_filled": -6.86, "lowest_empty": -2.3}, "with_the_adsorbate_on_the_mesh": {"highest_filled": -6.78, "lowest_empty": -5.69, "shares_of_those_on_the_adsorbate": [0.0, 0.0]}}, "HSE06": {"clean_slab_over_the_whole_zone": {"highest_filled": -7.52, "lowest_empty": -1.91}, "free_adsorbate": {"highest_filled": -8.82, "lowest_empty": -4.72}, "with_the_adsorbate_on_the_mesh": {"highest_filled": -7.43, "lowest_empty": -5.08, "shares_of_those_on_the_adsorbate": [0.0, 0.0]}}}, "runs_below": "They are those on the slab with its adsorbate, and any that ran out of memory. The references' had like inputs, and are left out with their warnings. The first steps were stopped after six on purpose, which our DFT code can call a failure.", "run_times": ["search for poses with the learned potential PET-MAD-S 1.6.0 and D3 (110 atoms): 924 s on 16 vCPUs (AMD EPYC).", "r²SCAN+rVV10 first steps from several poses in our DFT code, 3 runs (110 atoms): 647 to 1,388 s each on 8 vCPUs (AMD EPYC).", "r²SCAN+rVV10 relaxation in our DFT code, 4 runs (110 atoms): 215 to 415 s each on 8 vCPUs (AMD EPYC).", "r²SCAN+rVV10 forces at displaced structures, for vibrations, in our DFT code (110 atoms): 1,150 s on 8 vCPUs (AMD EPYC).", "r²SCAN+rVV10 single point in our DFT code, 2 runs (110 atoms): 250 to 508 s each on 8 vCPUs (AMD EPYC).", "rev-vdW-DF2 and RPBE single points in our DFT code (110 atoms): 302 s on 8 vCPUs (AMD EPYC).", "HSE06 single point in our DFT code (110 atoms): 40 s on one H200.", "ωB97M-V single point in our DFT code (110 atoms): 127 s on one H200."]}